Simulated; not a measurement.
{"formula": "Mn2FeF6", "space_group": "P4_2/mnm", "property": "altermagnetism and spin splitting", "method": {"name": "r²SCAN+U (U = 1.7 eV on Mn and 2.5 eV on Fe)", "program": "dft", "known_error": "Its classing of a given order agreed with a second analysis for all 137 antiferromagnets in our tests, and r²SCAN overstated the largest splitting by 40% in the one metal that we set against photoemission (Yang et al., arXiv:2405.12575)."}, "notes": ["A mean splitting is over a k-mesh with points where symmetry allows no splitting, which in our tests made it typically 5% too low, and can hide most of a small one.", "The remaining notes are on the crystal's structure and ground state.", "In our tests on five chlorides and bromides, the gap in r²SCAN with a U was up to 1.5 eV too narrow. We have tested no fluoride, whose gap may be several eV too narrow.", "r²SCAN+U can choose the wrong magnetic order, or give one to a crystal that really has none."], "values": {"is_altermagnet": true, "largest_spin_moment_within_a_sphere_μB": 4.24, "wave_type": "d", "mean_splitting_in_the_top_1_eV_of_filled_states_eV": 0.055, "mean_splitting_in_the_bottom_1_eV_of_empty_states_eV": 0.02, "largest_splitting_in_those_filled_states_eV": 0.26, "is_clearly_below_other_sorts_of_order": true, "best_other_order_less_best_altermagnet_meV_per_magnetic_atom": 3.7}, "structure": {"cell": {"a": 4.828, "c": 9.951}, "sites": [["Mn", "4e", 0, 0, 0.3331], ["Fe", "2a", 0, 0, 0], ["F", "4f", 0.2975, 0.2975, 0], ["F", "8j", 0.3058, 0.3058, 0.3345]], "relaxed_in": "r²SCAN+U (U = 1.7 eV on Mn and 2.5 eV on Fe)", "starting_structure": "a calculated one from the Alexandria database"}, "ground_state": {"method": "r²SCAN+U", "program": "dft", "energy_above_hull_meV_per_atom": 2, "magnetic_order": "antiferromagnetic"}, "notes_on_the_results": {"notes": ["In the calculated order, spins are parallel out to 3.32 Å, and opposed in all of the Mn–Mn pairs at 3.79 Å and in all of the Fe–Mn pairs at 3.80 Å. The real crystal's pattern can be another.", "It is an altermagnet, of d-wave type. No translation or inversion takes one spin's atoms to the other's, but a fourfold screw rotation does. So the two spins' bands are split, with a sign that changes across two surfaces through Γ. Of the orders that were searched, the best that isn't an altermagnet lies 6.4 meV per Mn or Fe atom higher. That compares the best order of each sort on the structure and k-points of the search's rougher runs, and so leaves out what each gains by relaxing. An order that alternates from cell to cell is no altermagnet. For each of the 5 distinct ways to double the cell, the one that is most like this order was also run, with no atom moved from this order's own relaxed structure. The lowest of those, which alternates across the (001) planes, lies 3.7 meV per Mn or Fe atom higher. The energy that is given for the best other order counts the lowest of the doubled cells too.", "The splittings leave out spin–orbit coupling, and are between each band and the same band of the other spin at its k-point. The largest splitting found in the top 1 eV of the filled states is 0.26 eV, between −1.23 and −0.97 eV from the valence top, at a point near k = (0.25, 0.25, 0.5). Bands are paired in order of energy, which understates a splitting where they cross. Here k is in the reciprocal axes of the conventional cell."]}, "run_times": {"this_property": ["r²SCAN+U single point, 6 runs (spin-polarised): from 12 s (18 atoms, 128 k-points) to 46 s (36 atoms, 64 k-points) on 16 vCPUs (AMD EPYC), summing to 2.9 min."]}}